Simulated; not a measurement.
{"formula": "MoZn6", "space_group": "Fm-3m", "property": "surface energy and work function", "of": {"face": "(1 0 0)", "terminations": ["4 Zn, with MoZn2 at 1.91 Å beneath it as cut", "MoZn2, with 4 Zn at 1.91 Å beneath it as cut"]}, "method": {"name": "r²SCAN on a slab", "program": "dft", "known_error": "In our r²SCAN tests on four faces of Fe and Ni, work functions were 0.25 to 1.0 eV too low, and Fe's mean surface energy matched measurement; other magnets' are untested."}, "notes": ["The slab was started in the crystal's magnetic order, and no other was tried at the face.", "The surface stress is rough: in our test on one face of a metal, it went from 0.8 to 1.9 N/m with the mesh and the thickness.", "The cut breaks 27.6 Zn–Zn (2.69 Å) and 13.8 Mo–Zn (2.69 Å) bonds per nm², for the two new faces together.", "The slab's two sides differ, so its energy and stress are their means, and any pair of numbers is in the order of the terminations.", "The slab is bare and stoichiometric. A learned potential (PET-OMat) chose its cut and starting positions, from which r²SCAN relaxed it, with its middle held. A reconstruction may have been missed, and no other thickness was tried."], "caution": "The crystal's structure or ground state is in some doubt; see the notes after the results.", "structure": {"cell": {"a": 7.62}, "sites": [["Mo", "4a", 0, 0, 0], ["Zn", "24d", 0, 0.25, 0.25]], "relaxed_in": "r²SCAN", "starting_structure": "a calculated one from the Materials Project", "slab": {"atoms": 21, "thickness_A": 11.4, "surface_cell": {"a": 5.39, "b": 5.39, "gamma": 90.0}}}, "values": {"mean_surface_energy_J_per_m2": 1.6, "work_function_eV": [3.76, 4.15], "mean_tensile_surface_stress_averaged_over_directions_N_per_m": 0.9, "outer_atoms_move_out_from_slab_middle_A": [{"Zn": -0.15}, {"Mo": -0.07, "Zn": -0.07}]}, "ground_state": {"method": "r²SCAN", "program": "dft", "energy_above_hull_meV_per_atom": 4, "magnetic_order": "ferromagnetic"}, "notes_on_the_results": {"notes": ["The remaining notes are on the crystal's structure and ground state.", "DFT often gives a metal weak moments that the real one lacks, so this one's may not be real."]}, "run_times": {"this_property": ["The learned potential PET-OMat, first guess at the structure, which DFT may not use (7 atoms): 7 s on 4 vCPUs (Intel Xeon).", "The learned potential PET-OMat, screening and relaxations of candidate slabs, 3 runs (at most 96 atoms): from 45 s (1 face) to 2.3 min (7 faces) on 16 vCPUs (AMD EPYC), summing to 3.9 min.", "r²SCAN relaxation in a fixed cell, 5 runs (spin-polarised, cell with vacuum, 4 steps): from 37 s (21 atoms, 49 k-points) to 92 s (28 atoms, 35 k-points) on 16 vCPUs (AMD EPYC), summing to 4.8 min.", "r²SCAN single point, 5 runs: from 33 s (28 atoms, 88 k-points, cell with vacuum) to 2.5 min (28 atoms, 88 k-points, spin-polarised, cell with vacuum) on 16 vCPUs (AMD EPYC), summing to 5.3 min.", "r²SCAN single point, 3 runs (7 atoms): from 75 s (1,815 k-points, spin-polarised) to 95 s (2,178 k-points, spin-polarised) on 4 vCPUs (AMD EPYC), summing to 4.1 min.", "Together these used 4.0 vCPU-hours.", "These runs were for 4 cuts of its faces together."]}}